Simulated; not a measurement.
{"formula": "Ba5Sb2AsO", "space_group": "Cmc2_1", "property": "Mössbauer parameters", "of": {"nucleus": "121Sb"}, "method": {"name": "r²SCAN+rVV10", "program": "dft", "known_error": "In our tests its isomer shifts missed 16 measured ones by 0.5 mm/s on average, and its quadrupole couplings missed 83 measured ones of various elements, three of them Sb's, by 10% in the median."}, "notes": ["The parameters are for atoms at rest. Velocities are for the γ ray of 37.13 keV. The coupling is eQVzz, for the ground level's tabulated quadrupole moment Q of −543 mb (Stone, IAEA, INDC(NDS)-0833, 2021). A site's number counts its element's sites in the structure's order.", "The hyperfine field rests on the calculated magnetic order, leaves out its orbital and dipolar parts, and isn't given as a value. At Sb in Pd₂MnSb it was 15% too large (Phys. Rev. C 13, OSTI 7362589).", "The isomer shift is against InSb, from the density at the nucleus by a straight line that is fitted to the measured shifts of 16 sites. In our tests that line put InSb itself at +0.47 mm/s, and not at zero. How well it ranks similar crystals hasn't been tested.", "Spin–orbit coupling is left out, which can move the gradients at and beside Sb. In our tests it moved some heavy elements' by next to nothing, and Bi's in Bi₂Se₃ by over half.", "The gradients are those of the magnetic state, whose order, uneven filling of the orbitals or slight distortion can give a site a gradient or an asymmetry that the structure's symmetry forbids.", "Where the asymmetry is near 1, the signs and Vzz's axis say little.", "The remaining notes are on the crystal's structure and ground state.", "r²SCAN+rVV10 can choose the wrong magnetic order, or give one to a crystal that really has none."], "caution": "The crystal's structure or ground state is in some doubt; see the notes after the results.", "values": {"sites": {"Sb1": {"isomer_shift_mm_per_s": 0.42, "quadrupole_coupling_mm_per_s": -14.13, "Vzz_1e21_V_per_m2": 32.2, "asymmetry": 0.12, "Vzz_axis": "towards a neighbouring As", "contact_hyperfine_field_T": null}, "Sb2": {"isomer_shift_mm_per_s": 1.32, "quadrupole_coupling_mm_per_s": 1.32, "Vzz_1e21_V_per_m2": -3.01, "asymmetry": 0.85, "Vzz_axis": "at 13° to its shortest bond (to Ba)", "contact_hyperfine_field_T": null}}, "mean_isomer_shift_mm_per_s": 0.87}, "structure": {"cell": {"a": 5.092, "b": 19.444, "c": 12.717}, "sites": [["Ba", "4a", 0, 0.0465, 0], ["Ba", "4a", 0, 0.1385, 0.2817], ["Ba", "4a", 0, 0.142, 0.6629], ["Ba", "4a", 0, 0.2396, 0.9478], ["Ba", "4a", 0, 0.4976, 0.2319], ["Sb", "4a", 0, 0.3262, 0.6031], ["Sb", "4a", 0, 0.4143, 0.9763], ["As", "4a", 0, 0.3425, 0.3431], ["O", "4a", 0, -0.0149, 0.6953]], "relaxed_in": "r²SCAN+rVV10", "starting_structure": "a calculated one from the Alexandria database"}, "ground_state": {"method": "r²SCAN+rVV10", "program": "dft", "energy_above_hull_meV_per_atom": 78, "magnetic_order": "antiferromagnetic"}, "notes_on_the_results": {"notes": ["At Sb1 the calculation gives a contact hyperfine field of size 16.1 T.", "At Sb2 the calculation gives a contact hyperfine field of size 0.6 T.", "By Löwdin's projections, Sb1's valence shell holds 1.55 s and 3.78 p electrons, of which the p orbital along the axis of Vzz holds 1.06 electrons, and the two across it 1.36 each on average; Sb2's valence shell holds 1.51 s and 3.99 p electrons, of which the p orbital along the axis of Vzz holds 1.35 electrons, and the two across it 1.32 each on average. These counts move charge from anions to cations, so they compare only between sites with like neighbours, and to about 0.03 electron. In our tests such counts followed large changes of a gradient, but not always those of about 10%. In a few test crystals an s electron was worth about −19 mm/s of shift, and a p electron +1.", "The remaining notes are on the crystal's structure and ground state.", "The crystal's relaxation moved far from the starting structure.", "In r²SCAN+rVV10, a gap as narrow as this crystal's is often half the real one, or less."]}, "run_times": {"this_property": ["r²SCAN+rVV10 single point with electric field gradients (36 atoms, 72 k-points, spin-polarised): 11 min on 16 vCPUs (AMD EPYC).", "r²SCAN+rVV10 single point (36 atoms, 72 k-points, spin-polarised): 16 min on 16 vCPUs (AMD EPYC).", "Together these used 7.1 vCPU-hours."]}}